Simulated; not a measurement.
{"material": "amorphous As₁₇Ge₁₁Si₁₀Se₆₂", "family": "infrared chalcogenide glasses", "design": {"base": "Se", "second": "As", "second_percent": 17, "third": "Si", "third_percent": 10, "fourth": "Ge", "fourth_percent": 11}, "nominal_atomic_percent": {"As": 17.0, "Ge": 11.0, "Se": 62.0, "Si": 10.0}, "method": "One cell of this glass, which learned potentials quenched from the melt and DFT then relaxed. One cell's values scatter about the glass's. The melts were cooled under a load, which was chosen to bring six trial glasses near their measured densities. So fast a quench leaves more disorder than a real glass has, and the composition may really crystallise or unmix. VASP then calculated the cells in r²SCAN+rVV10 at one k-point, without spin. A cell counts as relaxed if no force is over 0.15 eV/Å. A learned potential proposes how the ions follow a strain or a field, and directions in which it slides are pinned. That can leave one cell's modulus a fifth too high. The moduli are Voigt's averages, an upper bound. Neighbours are counted within 0.4 Å of the sum of their covalent radii but not across four-membered rings, and their means are over the atoms. The mean bond length averages each kind of bond's median. The formation energy is from the elements' crystals and molecules, whose runs had their own cutoff and k-meshes, with no correction. The electrons' responses are plain r²SCAN's. The spectrum is of independent electrons on a finer mesh, with the empty bands raised by HSE06's shift. Tauc's line is fitted where α is 100,000 to 400,000 per cm. The index is at 1550 nm, from that spectrum alone. The index leaves out the defects' absorption, below the Tauc gap or under 0.25 eV in r²SCAN. A nearly gapless cell's index can be a fifth from the others'.", "check_against_measurements": {"summary": "Against measurements on chalcogenide films and glasses, this method's mean error, and its root-mean-square error in a change, were: density 3% low and 4% (32 cases, and 1 with no value); Young's modulus 14% low and 20% (32 cases); index 7% high and 11% (18 cases); dielectric constant κ 4% high and 24% (8 cases, and 2 with no value); Tauc gap 22% low and 29% (27 cases). Over amorphous materials of all sorts, they were 1% high and 2% for 50 bond lengths, and 1% high and 13% for 53 coordination numbers. Between like materials the Tauc gap did no better than predicting no change. There were too few cases to judge dielectric constant κ. No formation energy or thermal conductivity was compared.", "properties": {"density": {"bar": "met", "least_change_taken_as_resolved": "10%"}, "Young's modulus": {"bar": "missed, with an error in a change of 20%, against a bar of 13% and 44% for predicting no change", "least_change_taken_as_resolved": "22%"}, "refractive index": {"bar": "missed, with an error in a change of 11%, against a bar of 3.5% and 22% for predicting no change", "least_change_taken_as_resolved": "13%"}, "mean bond length": {"bar": "missed, with an error in a change of 2.7% among films, against a bar of 2% and 22% for predicting no change", "least_change_taken_as_resolved": "4%"}, "mean coordination number": {"bar": "missed, with an error in a change of 13% (15% among films), against a bar of 10% and 69% for predicting no change", "least_change_taken_as_resolved": "17%"}}, "failed": {"Tauc gap, between like materials": "an error in a change of 29%, against a bar of 9% and 24% for predicting no change"}}, "atoms_in_the_cell": {"As": 18, "Ge": 11, "Se": 63, "Si": 10}, "density_g_per_cm3": 4.024, "youngs_modulus_gpa": 14.369, "mean_coordination": 2.608, "mean_bond_length_angstrom": 2.377, "formation_energy_ev_per_atom": -0.197, "static_dielectric_constant": 8.275, "refractive_index": 2.491, "tauc_gap_ev": 1.732, "bulk_modulus_gpa": 10.419, "shear_modulus_gpa": 5.656, "electronic_dielectric_constant": 6.102, "hse06_gap_between_levels_at_gamma_ev": 1.464, "failures": [], "structure_from_the_learned_potential": {"cubic_cell_side_angstrom": 14.605, "positions_angstrom": {"As": [[10.585, 6.824, 1.975], [4.085, 5.31, 7.283], [4.071, 12.109, 7.984], [11.715, 3.956, 10.087], [3.144, 2.62, 0.914], [5.672, 8.162, 5.552], [2.757, 9.076, 14.088], [1.643, 6.662, 10.549], [1.652, 10.425, 2.096], [13.05, 13.583, 5.277], [6.198, 4.297, 2.099], [11.484, 8.739, 8.446], [8.133, 0.862, 6.709], [11.127, 6.282, 4.325], [13.661, 7.594, 8.001], [2.307, 6.96, 6.764], [5.251, 8.919, 13.72], [8.272, 7.289, 10.016]], "Ge": [[4.238, 2.146, 11.426], [6.454, 12.636, 2.493], [13.107, 8.675, 2.055], [7.442, 5.971, 14.311], [12.764, 1.451, 11.496], [13.364, 5.24, 8.688], [5.593, 8.547, 8.028], [6.934, 11.492, 13.931], [1.787, 2.026, 2.895], [2.114, 4.709, 13.566], [13.202, 1.417, 2.672]], "Se": [[1.015, 4.692, 9.29], [12.354, 2.334, 0.63], [12.346, 11.791, 3.829], [3.786, 0.419, 12.986], [8.867, 6.278, 5.222], [11.684, 0.763, 4.347], [5.107, 10.9, 3.362], [10.291, 6.717, 8.801], [10.652, 0.714, 12.29], [7.191, 3.641, 14.576], [9.168, 11.94, 13.441], [14.358, 10.757, 6.91], [8.946, 0.614, 0.828], [6.551, 2.346, 10.946], [8.789, 0.183, 8.962], [9.133, 3.09, 6.928], [5.659, 5.786, 5.565], [14.299, 10.188, 0.689], [5.812, 1.195, 7.403], [0.701, 6.423, 12.819], [0.516, 0.016, 2.498], [14.596, 0.118, 12.241], [7.291, 2.903, 3.796], [3.175, 5.03, 1.094], [14.093, 8.543, 4.235], [2.689, 8.233, 1.715], [10.869, 9.249, 6.116], [3.333, 8.528, 5.257], [12.872, 4.162, 6.536], [10.83, 9.256, 2.059], [11.84, 13.22, 0.681], [7.685, 9.336, 8.92], [5.705, 10.603, 12.095], [7.149, 6.535, 2.017], [8.742, 11.942, 2.667], [2.823, 12.461, 5.869], [14.55, 8.325, 10.109], [6.822, 9.551, 0.766], [3.762, 4.403, 11.843], [9.539, 6.449, 13.23], [1.593, 5.654, 4.832], [0.339, 14.023, 8.421], [5.794, 13.274, 10.416], [5.882, 13.358, 0.33], [1.17, 2.071, 6.335], [5.775, 14.299, 4.034], [13.062, 11.793, 10.352], [10.785, 4.007, 3.476], [12.505, 1.831, 9.193], [3.067, 1.104, 9.602], [12.897, 6.457, 1.264], [13.03, 3.725, 12.123], [5.098, 6.474, 9.116], [3.041, 2.007, 4.903], [5.666, 6.767, 12.874], [2.863, 11.354, 0.194], [3.749, 9.844, 8.821], [11.496, 13.194, 7.121], [2.217, 12.166, 11.062], [14.444, 3.553, 3.181], [9.099, 8.396, 12.009], [1.117, 2.672, 14.187], [6.183, 11.846, 6.852]], "Si": [[3.652, 13.962, 10.965], [12.825, 10.125, 5.313], [0.228, 13.237, 10.555], [4.906, 12.421, 5.045], [0.247, 3.971, 5.499], [8.952, 4.031, 4.849], [11.032, 0.629, 14.53], [9.562, 13.022, 0.825], [6.623, 0.626, 9.446], [13.339, 12.399, 8.165]]}}, "structure_relaxed_by_dft": {"cubic_cell_side_angstrom": 14.51, "positions_angstrom": {"As": [[10.199, 6.714, 1.934], [4.22, 5.312, 7.573], [4.047, 12.114, 7.774], [11.725, 3.916, 9.943], [3.19, 2.607, 1.039], [5.869, 8.03, 5.667], [2.137, 9.549, 13.508], [1.707, 6.619, 10.541], [1.077, 10.595, 1.876], [13.01, 13.52, 5.188], [5.958, 4.18, 2.264], [11.519, 8.728, 8.368], [8.151, 0.725, 6.626], [11.137, 6.1, 4.113], [13.713, 7.597, 7.939], [2.441, 6.924, 6.816], [4.572, 9.394, 13.968], [8.337, 7.459, 10.132]], "Ge": [[4.309, 2.163, 11.432], [6.494, 12.363, 2.251], [12.747, 8.591, 1.984], [6.831, 6.641, 0.091], [12.838, 1.44, 11.363], [13.368, 5.248, 8.603], [5.701, 8.594, 8.087], [7.295, 10.746, 13.716], [1.785, 1.93, 2.946], [2.207, 4.717, 13.556], [13.068, 1.477, 2.606]], "Se": [[1.079, 4.648, 9.251], [12.301, 2.433, 0.531], [12.248, 11.73, 3.756], [3.904, 0.402, 12.977], [9.067, 6.062, 5.39], [11.636, 0.84, 4.367], [5.306, 10.54, 3.207], [10.304, 6.749, 8.863], [10.68, 0.762, 12.066], [6.855, 4.013, 0.094], [9.441, 11.663, 13.311], [14.318, 10.65, 6.78], [8.775, 0.632, 0.47], [6.611, 2.314, 10.876], [8.758, 0.053, 8.89], [9.29, 2.85, 6.883], [5.846, 5.651, 5.883], [13.604, 10.215, 0.534], [5.847, 1.192, 7.316], [0.77, 6.413, 12.795], [0.425, 14.509, 2.454], [0.103, 0.082, 12.195], [7.201, 2.777, 3.961], [3.107, 5.011, 1.244], [14.071, 8.492, 4.021], [2.125, 8.503, 1.218], [10.877, 9.064, 6.014], [3.546, 8.347, 5.216], [12.793, 4.259, 6.441], [10.473, 9.119, 2.267], [11.813, 13.326, 0.659], [7.798, 9.464, 8.904], [5.806, 10.146, 11.973], [6.557, 6.482, 2.504], [8.828, 12.129, 2.677], [2.803, 12.224, 5.62], [0.015, 8.295, 10.082], [7.478, 9.044, 0.824], [3.938, 4.437, 11.894], [8.78, 6.221, 13.203], [1.774, 5.58, 4.891], [0.486, 13.84, 8.362], [5.808, 13.118, 10.281], [6.035, 12.661, 0.001], [1.114, 2.058, 6.389], [5.486, 14.054, 3.598], [13.043, 11.674, 10.284], [10.673, 3.824, 3.317], [12.669, 1.842, 9.04], [3.112, 1.116, 9.613], [12.481, 6.431, 1.042], [13.026, 3.728, 12.0], [5.126, 6.63, 9.344], [2.997, 1.876, 4.982], [4.762, 7.069, 13.436], [2.126, 11.766, 0.037], [3.799, 9.877, 8.726], [11.502, 13.126, 7.081], [2.317, 12.03, 10.987], [14.423, 3.543, 3.141], [9.375, 8.234, 12.169], [1.217, 2.644, 14.11], [6.15, 11.803, 6.63]], "Si": [[3.728, 13.858, 10.953], [12.786, 10.01, 5.173], [0.32, 13.102, 10.516], [4.868, 12.159, 4.749], [0.292, 3.973, 5.476], [8.964, 3.851, 4.848], [10.945, 0.747, 14.32], [9.529, 12.975, 0.681], [6.604, 0.586, 9.376], [13.339, 12.272, 8.09]]}}, "run_times": ["melt and quench on a learned NEP in LAMMPS, and an anneal on PET-MAD-S 1.6, 6 runs (98 to 102 atoms): 721 to 1,722 s each on 4 vCPUs (AMD EPYC, Intel Xeon).", "r²SCAN+rVV10 relaxation in VASP, 6 runs (98 to 102 atoms): 366 to 1,539 s each on 16 vCPUs (AMD EPYC, Intel Xeon).", "r²SCAN response to a field in VASP, 4 runs (98 to 102 atoms): 1,099 to 1,955 s each on 16 vCPUs (AMD EPYC, Intel Xeon).", "r²SCAN+rVV10 force constants in VASP, 4 runs (98 to 102 atoms): 401 to 888 s each on 16 vCPUs (AMD EPYC, Intel Xeon).", "r²SCAN+rVV10 elastic constants in VASP, 6 runs (98 to 102 atoms): 977 to 1,272 s each on 16 vCPUs (AMD EPYC, Intel Xeon).", "HSE06 levels in VASP, 4 runs (98 to 102 atoms): 158 to 225 s each on 16 vCPUs (AMD EPYC, Intel Xeon).", "r²SCAN optical spectrum in VASP, 4 runs (98 to 102 atoms): 585 to 1,016 s each on 16 vCPUs (AMD EPYC, Intel Xeon)."]}